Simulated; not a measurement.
{"formula": "ScCo4Al3", "space_group": "P4/mmm", "property": "plasma frequency and Fermi velocity", "method": {"name": "r²SCAN", "program": "The DFT code and BoltzTraP2 26.3.1", "known_error": "In our tests on 28 metals, its plasma frequencies missed the measured ones by 13% in the median and were mostly too high, most of all in the magnets Fe and FeSn, at 1.7 and 2.6 times the measured."}, "notes": ["BoltzTraP2 interpolated the bands from 1173 irreducible k-points. The sums over the Fermi surface are at 300 K, without spin–orbit coupling, averaged over magnetic domains. The plasma frequency is Drude's, unscreened. All electrons are taken to have one mean free path λ, which isn't calculated. Correlations that make electrons heavier are left out.", "These are the figures of the magnetic order that is given, and can change much with that order.", "The remaining notes are on the crystal's structure and ground state.", "r²SCAN puts the magnetic metals Cr, Fe and Co too low in energy beside many of their compounds, so one that has been made can seem unstable, most of all where that element is among its competing phases.", "r²SCAN can give a metal moments that are too large, or that the real one lacks, and can choose the wrong order."], "caution": "The crystal's structure or ground state is in some doubt; see the notes after the results.", "structure": {"cell": {"a": 4.126, "c": 5.802}, "sites": [["Sc", "1a", 0, 0, 0], ["Co", "4i", 0, 0.5, 0.2636], ["Al", "1b", 0, 0, 0.5], ["Al", "1c", 0.5, 0.5, 0], ["Al", "1d", 0.5, 0.5, 0.5]], "relaxed_in": "r²SCAN", "starting_structure": "a calculated one from the Alexandria database"}, "values": {"plasma_frequency_eV": 3.29, "rms_fermi_velocity_1e5_m_per_s": 5.37, "resistivity_times_mean_free_path_1e-16_ohm_m2": 25.0, "lowest_plasma_frequency_eV": 2.44, "highest_plasma_frequency_eV": 3.65, "resistivity_times_mean_free_path_along_best_axis_1e-16_ohm_m2": 20.8, "resistivity_times_mean_free_path_along_worst_axis_1e-16_ohm_m2": 42.4}, "ground_state": {"method": "r²SCAN", "program": "dft", "energy_above_hull_meV_per_atom": 16, "magnetic_order": "antiferromagnetic"}, "notes_on_the_results": {"notes": ["The plasma frequency is 3.65 eV in the ab plane and 2.44 along c, with a root mean square of 3.29. On their own k-mesh, these sums have 0.18 states per eV and atom at the Fermi level.", "The resistivity times λ is 20.8 × 10⁻¹⁶ Ω m² in the ab plane and 42.4 along c, with a harmonic mean of 25.0.", "The remaining notes are on the crystal's structure and ground state.", "In its magnetic order, a distortion strains the crystal by up to 1.3%, which is averaged out in the structure that is given."]}, "run_times": {"this_property": ["r²SCAN single point with band energies, 9 runs (16 atoms, 432 k-points, spin-polarised): from 26 s (bands at 66 k-points) to 60 s (bands at 320 k-points) on 16 vCPUs (AMD EPYC), summing to 6.8 min.", "BoltzTraP2, band interpolation and Boltzmann transport, 4 runs (16 atoms, 12 bands): from 5 s (66 irreducible k-points) to 10 s (1,173 irreducible k-points) on 4 vCPUs (AMD EPYC), summing to 27 s.", "Together these used 1.8 vCPU-hours."]}}